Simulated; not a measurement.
{"formula": "MnSeO4", "space_group": "Pmn2_1", "property": "effective masses", "method": {"name": "r²SCAN+U without spin–orbit coupling or phonons, as the bare bands' conductivity masses, averaged over each edge's carriers at 300 K", "program": "The DFT code and BoltzTraP2 26.3.1"}, "notes": ["A carrier's mass is the harmonic mean over directions.", "The distance to the next band is the least at one k-point, among the states within 0.1 eV of the edge.", "The moments are held in their order, which a real crystal may have lost at 300 K. Another order, even of nearly the same energy, can halve or double a heavy mass.", "These masses can depend strongly on the U, and with the same U two codes differed by a quarter in one of our tests. Real carriers in such a crystal may hop as small polarons, which are left out.", "The remaining notes are on the crystal's structure and ground state.", "In our tests on oxides of divalent Mn or Ni, the gap in r²SCAN with a U was mostly too narrow, by up to 1.8 eV.", "r²SCAN+U can choose the wrong magnetic order, or give one to a crystal that really has none."], "caution": "Some of these results are doubtful; see the notes after them.", "structure": {"cell": {"a": 6.27, "b": 4.963, "c": 4.887}, "sites": [["Mn", "2a", 0, 0.0766, 0], ["Se", "2a", 0, 0.6547, 0.4438], ["O", "2a", 0, 0.3407, 0.3493], ["O", "2a", 0, 0.6895, 0.7762], ["O", "4b", 0.2053, 0.8194, 0.3053]], "relaxed_in": "r²SCAN+U (U = 1.7 eV on Mn)", "starting_structure": "a calculated one from the Alexandria database"}, "values": {"electron_mass_mₑ": 0.48, "electron_masses_by_direction_mₑ": {"along c": 0.47, "along b": 0.49, "along a": 0.5}, "electron_density_of_states_mass_mₑ": 0.47, "effective_density_of_conduction_states_at_300_K_per_cm3": 8.2e+18, "distance_to_the_next_conduction_band_of_its_spin_eV": 1.13, "hole_mass_mₑ": 9.4, "hole_masses_by_direction_mₑ": {"along a": 4.9, "along c": 12, "along b": 32}, "hole_density_of_states_mass_mₑ": 11, "effective_density_of_valence_states_at_300_K_per_cm3": 8.5e+20, "distance_to_the_next_valence_band_of_its_spin_eV": 0.0}, "ground_state": {"method": "r²SCAN+U", "program": "dft", "energy_above_hull_meV_per_atom": 82, "magnetic_order": "antiferromagnetic"}, "notes_on_the_results": {"notes": ["The magnetic cell is twice as large as the crystal's primitive cell. That folds the bands, so the next band can be the same one, brought from another wavevector.", "The remaining notes are on the crystal's structure and ground state.", "Another structure of this formula, a measured one (COD 1537317) in space group Pnma, lies 22 meV per atom below the crystal."], "on_the_method": {"known_error": "We have no test on magnets or on bands as narrow as its holes', whose masses depend strongly on the functional and the U, and whose real carriers often hop as small polarons."}}, "run_times": {"this_property": ["r²SCAN+U single point with band energies, 7 runs (24 atoms, 120 k-points, spin-polarised): from 18 s (bands at 4 k-points) to 1.9 min (bands at 320 k-points) on 16 vCPUs, summing to 8.5 min.", "BoltzTraP2, band interpolation and Boltzmann transport (24 atoms, 10 bands, 425 irreducible k-points): 14 s on 4 vCPUs (Intel Xeon).", "Together these used 2.3 vCPU-hours."]}}